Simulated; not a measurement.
{"formula": "La3Pd4P4", "space_group": "Immm", "property": "electric field gradients and quadrupole couplings", "method": {"name": "r²SCAN", "program": "dft", "known_error": "In our tests on 74 crystals, 83 quadrupole couplings of various elements lay typically 10% from the measured ones, and within 25% four times in five, though small ones can be far off."}, "notes": ["The gradients are for atoms at rest. Vzz is the tensor's principal value of largest size. A coupling is the size of eQVzz/h, for the isotope's tabulated quadrupole moment Q (Stone, IAEA, INDC(NDS)-0833, 2021). A site's number counts its element's sites in the structure's order."], "caution": "Some of these results are doubtful; see the notes after them.", "structure": {"cell": {"a": 4.201, "b": 4.19, "c": 24.479}, "sites": [["La", "2a", 0, 0, 0], ["La", "4j", 0.5, 0, 0.3504], ["Pd", "4i", 0, 0, 0.2506], ["Pd", "4j", 0.5, 0, 0.0949], ["P", "4i", 0, 0, 0.4528], ["P", "4j", 0.5, 0, 0.1929]], "relaxed_in": "r²SCAN", "starting_structure": "a calculated one from the Alexandria database"}, "values": {"sites": {"La1": {"Vzz_1e21_V_per_m2": -5.42, "asymmetry": 0.59, "Vzz_axis": "along a", "isotope": "139La", "quadrupole_coupling_size_MHz": 27.0, "highest_NQR_line_MHz": 5.57}, "La2": {"Vzz_1e21_V_per_m2": 1.75, "asymmetry": 0.48, "Vzz_axis": "along c", "isotope": "139La", "quadrupole_coupling_size_MHz": 8.7, "highest_NQR_line_MHz": 1.82}, "Pd1": {"Vzz_1e21_V_per_m2": null}, "Pd2": {"Vzz_1e21_V_per_m2": null}, "P1": {"Vzz_1e21_V_per_m2": 8.43, "asymmetry": 0.35}, "P2": {"Vzz_1e21_V_per_m2": -1.89, "asymmetry": 0.52}}}, "ground_state": {"method": "r²SCAN", "program": "dft", "energy_above_hull_meV_per_atom": 39, "magnetic_order": "none"}, "notes_on_the_results": {"notes": ["In 10²¹ V/m², Vzz comes out as +1.8 (asymmetry 0.76) at Pd1 and +13.2 (asymmetry 0.14) at Pd2. That isn't given as a value, since it's what is left of large parts that cancel, on which our codes have disagreed.", "At P1 and P2, a coarser mesh of k-points may change the gradient by up to a quarter, or by 0.04 × 10²¹ V/m² where it is small."]}, "run_times": {"this_property": ["r²SCAN single point with electric field gradients (11 atoms, 880 k-points): 16 s on 16 vCPUs (AMD EPYC).", "r²SCAN single point with electric field gradients (11 atoms, 400 k-points): 30 s on 4 vCPUs (AMD EPYC).", "Together these used 6.3 vCPU-minutes."]}}